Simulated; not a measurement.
{"formula": "LaAgZnGa2", "space_group": "I-4m2", "property": "plasma frequency and Fermi velocity", "method": {"name": "r²SCAN", "program": "The DFT code and BoltzTraP2 26.3.1", "known_error": "In our tests on 28 metals, its plasma frequencies missed the measured ones by 13% in the median and were mostly too high, most of all in the magnets Fe and FeSn, at 1.7 and 2.6 times the measured."}, "notes": ["BoltzTraP2 interpolated the bands from 180 irreducible k-points. The sums over the Fermi surface are at 300 K, without spin–orbit coupling. The plasma frequency is Drude's, unscreened. All electrons are taken to have one mean free path λ, which isn't calculated. Correlations that make electrons heavier are left out."], "structure": {"cell": {"a": 4.373, "c": 10.624}, "sites": [["La", "2a", 0, 0, 0], ["Ag", "2c", 0, 0.5, 0.25], ["Zn", "2d", 0, 0.5, 0.75], ["Ga", "4e", 0, 0, 0.3832]], "relaxed_in": "r²SCAN", "starting_structure": "a calculated one from the Alexandria database"}, "values": {"plasma_frequency_eV": 5.49, "rms_fermi_velocity_1e5_m_per_s": 8.21, "resistivity_times_mean_free_path_1e-16_ohm_m2": 14.0, "lowest_plasma_frequency_eV": 5.13, "highest_plasma_frequency_eV": 6.16, "resistivity_times_mean_free_path_along_best_axis_1e-16_ohm_m2": 11.4, "resistivity_times_mean_free_path_along_worst_axis_1e-16_ohm_m2": 15.8}, "ground_state": {"method": "r²SCAN", "program": "dft", "energy_above_hull_meV_per_atom": 16, "magnetic_order": "none"}, "notes_on_the_results": {"notes": ["The plasma frequency is 5.13 eV in the ab plane and 6.16 along c, with a root mean square of 5.49. On their own k-mesh, these sums have 0.35 states per eV and atom at the Fermi level.", "The resistivity times λ is 15.8 × 10⁻¹⁶ Ω m² in the ab plane and 11.4 along c, with a harmonic mean of 14.0."]}, "run_times": {"this_property": ["r²SCAN single point with band energies, 3 runs (5 atoms, 512 k-points): from 14 s (bands at 89 k-points) to 34 s (bands at 320 k-points) on 4 vCPUs (AMD EPYC), summing to 66 s.", "BoltzTraP2, band interpolation and Boltzmann transport, 2 runs (5 atoms, 3 bands): 10 s (89 irreducible k-points) and 10 s (180 irreducible k-points) on 4 vCPUs (AMD EPYC).", "Together these used 5.7 vCPU-minutes."]}}